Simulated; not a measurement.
{"formula": "Ca2RhGa3", "space_group": "P6_3/mmc", "property": "orbital make-up of the electronic states", "method": {"name": "r²SCAN, with Löwdin's projections of the states", "program": "our DFT code", "known_error": "In our tests on 61 crystals, our DFT code and VASP agreed within 0.05 eV on a centre and 1 point on a share nine times in ten, but another choice of orbitals often changes a share by 10 to 60% of itself, and typically moves a centre by 0.1 eV, or by 0.3 for an early metal's d and 0.7 for a metal's p."}, "notes": ["Our DFT code projects the states on free atoms' orbitals, made orthogonal by Löwdin's method, and our own script averages over energy, so counts and shares are approximate.", "A shell's centre is the mean energy of the middle 80% of its filled states, over all its element's atoms, and its marks are the means around their 10% and 90% points. Its count includes its share of the bonds, so a formally empty shell has one too.", "Energies are from the Fermi level, and states are counted down to −12 eV, or −17 for Ga 4s and Ga 4p. A shell may have gaps between its marks, so its centre is a mean and needn't be a level. Weight in a distant band can pull a mark far out, and the centre too.", "Densities of states are of both spins, and are converged to about 5%, except beside narrow peaks and in dips. Those at the Fermi level are averaged over about 0.1 eV, so beside a steep edge they take in its tail.", "The rest of the states lies in shells that aren't named, such as most elements' outer s, or in no orbital, as between the atoms. Most metals' empty p shells aren't projected on, so their neighbours' counts and shares take in part of that weight.", "The empty d shell of Ca is projected on for the shares, and not for the counts.", "The d shell of Ca is wide enough to take in part of the neighbours' states, so its weight at the Fermi level can be too high."], "values": {"filled_shells": {"Rh 4d": {"electrons_per_atom": 8.5, "centre_eV": -2.28, "lower_mark_eV": -3.7, "upper_mark_eV": -1.1}, "Ga 4s": {"electrons_per_atom": 1.2, "centre_eV": -6.35, "lower_mark_eV": -9.1, "upper_mark_eV": -2.3}, "Ga 4p": {"electrons_per_atom": 2.6, "centre_eV": -2.73, "lower_mark_eV": -7.1, "upper_mark_eV": -0.4}}, "states_at_the_fermi_level_per_eV_per_atom": 0.4, "mean_states_per_eV_per_atom_in_ranges_from_the_fermi_level": {"−1.5 to 0 eV": 0.5, "−0.3 to 0 eV": 0.48, "0 to 0.3 eV": 0.35, "0 to 1.5 eV": 0.33}, "shares_at_the_fermi_level_percent": {"Ga 4p": 50, "Ca 3d": 23, "Rh 4d": 16, "Ga 4s": 4, "the rest": 7}, "states_at_the_fermi_level_per_eV_per_atom_of_its_element": {"Ca 3d": 0.28, "Rh 4d": 0.39, "Ga 4s": 0.033, "Ga 4p": 0.4}}, "structure": {"cell": {"a": 5.495, "c": 8.709}, "sites": [["Ca", "4f", "1/3", "2/3", 0.054], ["Rh", "2a", 0, 0, 0], ["Ga", "6h", 0.8384, 0.6768, 0.25]], "relaxed_in": "r²SCAN", "starting_structure": "a calculated one from the Alexandria database"}, "ground_state": {"method": "r²SCAN", "program": "our DFT code", "energy_above_hull_meV_per_atom": 1, "magnetic_order": "none"}, "notes_on_the_results": {"notes": ["Within 1.5 eV of the Fermi level the density of states, per eV and atom and averaged over about 0.1 eV, is highest (0.65) at −0.90 eV. Within 1.5 eV of the Fermi level it is lowest (0.22) at +1.10 eV."]}, "run_times": {"this_property": ["Our DFT code, r²SCAN single point with density of states, 2 runs (12 atoms, 256 k-points, 1,568-point k-mesh for the density of states): 17 to 19 s each on 16 vCPUs (AMD EPYC).", "Of these, the runs added for the analysis of the shells (methods run: r²SCAN) used 5.1 vCPU-minutes.", "Of these, the runs added for the analysis of the Fermi level (methods run: r²SCAN) used 4.5 vCPU-minutes.", "A calculation may also rest on runs that weren't added for it."]}}